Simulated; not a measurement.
{"formula": "Ba6N3Br2Cl", "space_group": "P-3m1", "property": "orbital make-up of the electronic states", "method": {"name": "r²SCAN+rVV10, with Löwdin's projections of the states", "program": "our DFT code", "known_error": "In our tests on 61 crystals, our DFT code and VASP agreed within 0.05 eV on a centre and 1 point on a share nine times in ten, but another choice of orbitals often changes a share by 10 to 60% of itself, and typically moves a centre by 0.1 eV, or by 0.3 for an early metal's d and 0.7 for a metal's p."}, "notes": ["Our DFT code projects the states on free atoms' orbitals, made orthogonal by Löwdin's method, and our own script averages over energy, so counts and shares are approximate.", "A shell's centre is the mean energy of the middle 80% of its filled states, over all its element's atoms, and its marks are the means around their 10% and 90% points. Its count includes its share of the bonds, so a formally empty shell has one too.", "What a shell has below the lowest energy that is counted, as in the 2s bands of N, O and F, is left out, so its count can be short.", "Energies are from the valence-band top, and states are counted down to −12 eV, or −17 for Ba 5p. A shell may have gaps between its marks, so its centre is a mean and needn't be a level. Weight in a distant band can pull a mark far out, and the centre too.", "The shares of the highest filled and the lowest empty state are means over any states that are degenerate with them. Those within 0.3 eV can differ, since a flatter band nearby can outweigh that state.", "The rest of the states lies in shells that aren't named, such as most elements' outer s, or in no orbital, as between the atoms. Most metals' empty p shells aren't projected on, so their neighbours' counts and shares take in part of that weight.", "The empty d shell of Ba is projected on for the shares, and not for the counts.", "The d shell of Ba is wide enough to take in part of the neighbours' states, so its weight in the filled states can be too high.", "These states are calculated without spin–orbit coupling, which would split Ba 5p and Br 4p.", "The remaining notes are on the crystal's structure and ground state.", "The gap in r²SCAN+rVV10 is typically 20 to 30% too narrow, by our tests."], "values": {"filled_shells": {"Ba 5p": {"electrons_per_atom": 6.0, "centre_eV": -12.62, "lower_mark_eV": -13.7, "upper_mark_eV": -11.7}, "N 2p": {"electrons_per_atom": 4.8, "centre_eV": -0.5, "lower_mark_eV": -0.9, "upper_mark_eV": -0.2}, "Br 4p": {"electrons_per_atom": 5.7, "centre_eV": -4.15, "lower_mark_eV": -4.6, "upper_mark_eV": -3.5}, "Cl 3p": {"electrons_per_atom": 5.7, "centre_eV": -4.79, "lower_mark_eV": -5.1, "upper_mark_eV": -4.4}}, "shares_within_0.3_eV_of_the_valence_band_top_percent": {"N 2p": 73, "Ba 5d": 18, "Br 4p": 1, "the rest": 8}, "shares_within_0.3_eV_of_the_conduction_band_bottom_percent": {"Ba 5d": 95, "N 2p": 1, "the rest": 4}, "shares_of_the_highest_filled_state_percent": {"N 2p": 76, "Ba 5d": 12, "Br 4p": 2, "Cl 3p": 1, "the rest": 9}, "shares_of_the_lowest_empty_state_percent": {"Ba 5d": 96, "the rest": 4}}, "structure": {"cell": {"a": 4.098, "c": 23.329}, "sites": [["Ba", "2c", 0, 0, 0.2753], ["Ba", "2d", "1/3", "2/3", 0.0628], ["Ba", "2d", "1/3", "2/3", 0.599], ["N", "1a", 0, 0, 0], ["N", "2d", "1/3", "2/3", 0.3382], ["Br", "2d", "1/3", "2/3", 0.831], ["Cl", "1b", 0, 0, 0.5]], "relaxed_in": "r²SCAN+rVV10", "starting_structure": "a calculated one from the Materials Project"}, "ground_state": {"method": "r²SCAN+rVV10", "program": "our DFT code", "energy_above_hull_meV_per_atom": 5, "magnetic_order": "none"}, "notes_on_the_results": {"notes": ["The highest energy at which Ba 5p holds most of the states is −12.13 eV, and the next band begins 1.45 eV above that."]}, "run_times": {"this_property": ["Our DFT code, r²SCAN+rVV10 single point with density of states, 2 runs (12 atoms, 147 k-points, 768-point k-mesh for the density of states): 12 to 14 s each on 16 vCPUs (AMD EPYC).", "Of these, the runs added for the analysis of the shells (methods run: r²SCAN+rVV10) used 3.7 vCPU-minutes.", "Of these, the runs added for the analysis of the band edges (methods run: r²SCAN+rVV10) used 3.2 vCPU-minutes.", "A calculation may also rest on runs that weren't added for it."]}}